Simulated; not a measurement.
{"formula": "LiSrIrF6", "space_group": "P312", "property": "effective masses", "method": {"name": "r²SCAN without spin–orbit coupling or phonons, as the bare bands' conductivity masses, averaged over each edge's carriers at 300 K", "program": "The DFT code and BoltzTraP2 26.3.1"}, "notes": ["A carrier's mass is the harmonic mean over directions.", "The distance to the next band is the least at one k-point, among the states within 0.1 eV of the edge.", "Spin–orbit coupling on its heavy atoms can change the masses markedly.", "Values are capped at 50 mₑ. A heavier mass is only rough, and the interpolation's noise can make it far too light.", "The remaining notes are on the crystal's structure and ground state.", "In our tests on compounds of Rh, Ir, Pd, Pt or Au with oxygen or a halogen, the gap in r²SCAN was typically 30 to 50% narrower than HSE06's, which may itself be too wide.", "With spin–orbit coupling a gap in r²SCAN is usually too narrow, so it needn't be nearer the real one than the gap without."], "caution": "Some of these results are doubtful; see the notes after them.", "structure": {"cell": {"a": 5.265, "c": 5.269}, "sites": [["Li", "1a", 0, 0, 0], ["Sr", "1d", "1/3", "2/3", 0.5], ["Ir", "1e", "2/3", "1/3", 0], ["F", "6l", 0.3367, 0.0251, 0.79]], "relaxed_in": "r²SCAN", "starting_structure": "a calculated one from the Alexandria database"}, "values": {"electron_mass_mₑ": 7.3, "electron_masses_by_direction_mₑ": {"in the ab plane": 11, "along c": 4.5}, "electron_density_of_states_mass_mₑ": 16, "effective_density_of_conduction_states_at_300_K_per_cm3": 1.5e+21, "conduction_bottom_at": "L", "distance_to_the_next_conduction_band_eV": 0.07, "hole_mass_mₑ": "over 50", "hole_masses_by_direction_mₑ": {"in the ab plane": "over 50", "along c": 48}, "hole_density_of_states_mass_mₑ": "over 50", "valence_top_at": "M", "distance_to_the_next_valence_band_eV": 0.0}, "ground_state": {"method": "r²SCAN", "program": "dft", "energy_above_hull_meV_per_atom": 41, "magnetic_order": "none"}, "notes_on_the_results": {"notes": ["Holes, whose edge lies at M: 77 mₑ in the ab plane and 47.8 along c, with a harmonic mean of 64. Their density-of-states mass, with all bands and valleys, is 54 mₑ. At the edge's own wavevector, the next band lies 0.05 eV lower. Among the states within 0.1 eV of the edge, that vertical distance falls to zero."], "on_the_method": {"known_error": "We have no test on bands as narrow as its electrons' and holes', whose masses depend strongly on the functional, and whose real carriers often hop as small polarons."}}, "run_times": {"this_property": ["r²SCAN single point with band energies, 2 runs (9 atoms, 81 k-points): 13 s (bands at 65 k-points) and 20 s (bands at 132 k-points) on 4 vCPUs (Intel Xeon).", "r²SCAN single point with band energies, 2 runs (9 atoms, 81 k-points, bands at 320 k-points): 10 to 11 s each on 16 vCPUs (Intel Xeon).", "BoltzTraP2, band interpolation and Boltzmann transport (9 atoms, 5 bands, 157 irreducible k-points): 5 s on 4 vCPUs (AMD EPYC).", "Together these used 8.1 vCPU-minutes."]}}